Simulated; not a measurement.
{"series": "Ions by the loss of Cp from HfCp2(NH2)ₙ, in the gas", "what_changes": "the number of NH2 ligands, n", "about": "These values are gathered from the members' own records, and the series may have further members that aren't given here. A pair of members is compared in the methods that have both. The methods disagree on it if two put it in opposite orders, each by more than any stated margin, and it's otherwise too close to tell if one is within that margin. Signs are counted likewise. A percentage is null where the mean size is within the margin. Agreement between methods doesn't show that they're right.", "quantities": [{"quantity": "the threshold at 0 K of dissociative attachment, with the electron on what is lost, in eV", "methods_and_checks": ["A threshold is the least energy that an electron has to bring for the parts at rest, with no barrier or resonance calculated, and a negative one means that the step gives out energy. Single points in PySCF, in a triple-zeta basis with diffuse functions (quadruple zeta for CCSD(T)), on ωB97X-D3(BJ) structures, with a shared spin–orbit shift and, unless the value is vertical, zero-point energy. A member may never have been made. Each ion has the lowest form that any start reached. Other isomers weren't searched for, and may lie lower. Thresholds of attachment aren't checked against measurements."], "members": [{"member": "e⁻ + HfCp2 → HfCp + Cp⁻", "note": "The singlet of HfCp2 lies too close to its triplet to be sure of its spin. In the reference determinant of B2GP-PLYP-D3(BJ), HfCp is a mixture of spins (⟨S²⟩ is 1.14, against 0.75 for a pure doublet), which makes B2GP-PLYP-D3(BJ) less sure.", "ωB97M-V": 2.73, "PBE0-D3(BJ)": 2.91, "r²SCAN-D4": 2.96, "B2GP-PLYP-D3(BJ)": 2.94}, {"member": "e⁻ + HfCp2(NH2) → HfCp(NH2) + Cp⁻", "note": "In ωB97M-V, HfCp(NH2) is a mixture of spins (⟨S²⟩ is 0.29, against 0.00 for a pure singlet), and no energy is corrected for that.", "ωB97M-V": 2.84, "PBE0-D3(BJ)": 2.93, "r²SCAN-D4": 2.97, "B2GP-PLYP-D3(BJ)": 3.02}, {"member": "e⁻ + HfCp2(NH2)2 → HfCp(NH2)2 + Cp⁻", "ωB97M-V": 2.25, "PBE0-D3(BJ)": 2.11, "r²SCAN-D4": 2.05, "B2GP-PLYP-D3(BJ)": 2.31}], "agreement": {"margin": 0.05, "all methods": {"on_each_member's_sign": {"agree": 3, "disagree": 0}, "on_each_pair's_order": {"agree": 2, "disagree": 0, "too_close_to_tell": 1}}, "PBE0-D3(BJ) against ωB97M-V": {"on_each_member's_sign": {"agree": 3, "disagree": 0}, "on_each_pair's_order": {"agree": 2, "disagree": 0, "too_close_to_tell": 1}, "mean_difference": 0.0433, "mean_absolute_difference_as_percent_of_the_mean_size": 5.2, "mean_absolute_difference_in_changes_between_members_as_percent_of_their_mean_size": 54.2}, "r²SCAN-D4 against ωB97M-V": {"on_each_member's_sign": {"agree": 3, "disagree": 0}, "on_each_pair's_order": {"agree": 2, "disagree": 0, "too_close_to_tell": 1}, "mean_difference": 0.0533, "mean_absolute_difference_as_percent_of_the_mean_size": 7.2, "mean_absolute_difference_in_changes_between_members_as_percent_of_their_mean_size": 72.9}, "B2GP-PLYP-D3(BJ) against ωB97M-V": {"on_each_member's_sign": {"agree": 3, "disagree": 0}, "on_each_pair's_order": {"agree": 3, "disagree": 0}, "mean_difference": 0.15, "mean_absolute_difference_as_percent_of_the_mean_size": 5.8, "mean_absolute_difference_in_changes_between_members_as_percent_of_their_mean_size": 25.4}}}, {"quantity": "the threshold at 0 K of dissociative ionisation, in eV", "methods_and_checks": ["A threshold is the least energy that an electron has to bring for the parts at rest, with no barrier or resonance calculated, and a negative one means that the step gives out energy. Single points in PySCF, in a triple-zeta basis with diffuse functions (quadruple zeta for CCSD(T)), on ωB97X-D3(BJ) structures, with a shared spin–orbit shift and, unless the value is vertical, zero-point energy. A member may never have been made. Each ion has the lowest form that any start reached. Other isomers weren't searched for, and may lie lower. The check that follows covers only the members that are marked as within it. On 16 measured thresholds of dissociative ionisation (of halomethanes, three hydrides and three carbonyls), ωB97M-V is off by a mean of 0.25 eV (2.1%), which passes the limit of 3% that was set beforehand, as do its trends."], "members": [{"member": "e⁻ + HfCp2 → HfCp⁺ + Cp + 2 e⁻", "note": "The methods disagree on the spin of HfCp⁺: the triplet is lower in PBE0-D3(BJ) and r²SCAN-D4, by up to 0.08 eV. The relaxed HfCp⁺ is taken as the singlet in every method. The singlet of HfCp2 lies too close to its triplet to be sure of its spin. Its own record has more doubts.", "ωB97M-V": 10.48, "PBE0-D3(BJ)": 10.55, "r²SCAN-D4": 10.55, "B2GP-PLYP-D3(BJ)": 10.71}, {"member": "e⁻ + HfCp2(NH2) → HfCp(NH2)⁺ + Cp + 2 e⁻", "ωB97M-V": 10.63, "PBE0-D3(BJ)": 10.5, "r²SCAN-D4": 10.5, "B2GP-PLYP-D3(BJ)": 10.75}, {"member": "e⁻ + HfCp2(NH2)2 → HfCp(NH2)2⁺ + Cp + 2 e⁻", "ωB97M-V": 9.51, "PBE0-D3(BJ)": 9.35, "r²SCAN-D4": 9.34, "B2GP-PLYP-D3(BJ)": 9.64}], "agreement": {"margin": 0.05, "all methods": {"on_each_member's_sign": {"agree": 3, "disagree": 0}, "on_each_pair's_order": {"agree": 2, "disagree": 0, "too_close_to_tell": 1}}, "PBE0-D3(BJ) against ωB97M-V": {"on_each_member's_sign": {"agree": 3, "disagree": 0}, "on_each_pair's_order": {"agree": 2, "disagree": 0, "too_close_to_tell": 1}, "mean_difference": -0.0733, "mean_absolute_difference_as_percent_of_the_mean_size": 1.2, "mean_absolute_difference_in_changes_between_members_as_percent_of_their_mean_size": 20.5}, "r²SCAN-D4 against ωB97M-V": {"on_each_member's_sign": {"agree": 3, "disagree": 0}, "on_each_pair's_order": {"agree": 2, "disagree": 0, "too_close_to_tell": 1}, "mean_difference": -0.0767, "mean_absolute_difference_as_percent_of_the_mean_size": 1.2, "mean_absolute_difference_in_changes_between_members_as_percent_of_their_mean_size": 21.4}, "B2GP-PLYP-D3(BJ) against ωB97M-V": {"on_each_member's_sign": {"agree": 3, "disagree": 0}, "on_each_pair's_order": {"agree": 2, "disagree": 0, "too_close_to_tell": 1}, "mean_difference": 0.16, "mean_absolute_difference_as_percent_of_the_mean_size": 1.6, "mean_absolute_difference_in_changes_between_members_as_percent_of_their_mean_size": 9.8}}}, {"quantity": "the threshold at 0 K of dissociative attachment, with the electron on what remains, in eV", "methods_and_checks": ["A threshold is the least energy that an electron has to bring for the parts at rest, with no barrier or resonance calculated, and a negative one means that the step gives out energy. Single points in PySCF, in a triple-zeta basis with diffuse functions (quadruple zeta for CCSD(T)), on ωB97X-D3(BJ) structures, with a shared spin–orbit shift and, unless the value is vertical, zero-point energy. A member may never have been made. Each ion has the lowest form that any start reached. Other isomers weren't searched for, and may lie lower. Thresholds of attachment aren't checked against measurements."], "members": [{"member": "e⁻ + HfCp2 → HfCp⁻ + Cp", "note": "The singlet of HfCp2 lies too close to its triplet to be sure of its spin. In the reference determinant of B2GP-PLYP-D3(BJ), HfCp⁻ is a mixture of spins (⟨S²⟩ is 2.36, against 2.00 for a pure triplet), which makes B2GP-PLYP-D3(BJ) less sure.", "ωB97M-V": 4.28, "PBE0-D3(BJ)": 4.15, "r²SCAN-D4": 4.12, "B2GP-PLYP-D3(BJ)": 4.48}, {"member": "e⁻ + HfCp2(NH2) → HfCp(NH2)⁻ + Cp", "note": "In the reference determinant of B2GP-PLYP-D3(BJ), HfCp(NH2)⁻ is a mixture of spins (⟨S²⟩ is 1.03, against 0.75 for a pure doublet), which makes B2GP-PLYP-D3(BJ) less sure.", "ωB97M-V": 4.41, "PBE0-D3(BJ)": 4.36, "r²SCAN-D4": 4.31, "B2GP-PLYP-D3(BJ)": 4.58}], "agreement": {"margin": 0.05, "all methods": {"on_each_member's_sign": {"agree": 2, "disagree": 0}, "on_each_pair's_order": {"agree": 1, "disagree": 0}}, "PBE0-D3(BJ) against ωB97M-V": {"on_each_member's_sign": {"agree": 2, "disagree": 0}, "on_each_pair's_order": {"agree": 1, "disagree": 0}, "mean_difference": -0.09, "mean_absolute_difference_as_percent_of_the_mean_size": 2.1, "mean_absolute_difference_in_changes_between_members_as_percent_of_their_mean_size": 61.5}, "r²SCAN-D4 against ωB97M-V": {"on_each_member's_sign": {"agree": 2, "disagree": 0}, "on_each_pair's_order": {"agree": 1, "disagree": 0}, "mean_difference": -0.13, "mean_absolute_difference_as_percent_of_the_mean_size": 3.0, "mean_absolute_difference_in_changes_between_members_as_percent_of_their_mean_size": 46.2}, "B2GP-PLYP-D3(BJ) against ωB97M-V": {"on_each_member's_sign": {"agree": 2, "disagree": 0}, "on_each_pair's_order": {"agree": 1, "disagree": 0}, "mean_difference": 0.185, "mean_absolute_difference_as_percent_of_the_mean_size": 4.3, "mean_absolute_difference_in_changes_between_members_as_percent_of_their_mean_size": 23.1}}}]}